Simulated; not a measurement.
{"formula": "MoRh2Ir", "space_group": "Cmcm", "property": "plasma frequency and Fermi velocity", "method": {"name": "r²SCAN", "program": "The DFT code and BoltzTraP2 26.3.1", "known_error": "In our tests on 28 metals, its plasma frequencies missed the measured ones by 13% in the median and were mostly too high, most of all in the magnets Fe and FeSn, at 1.7 and 2.6 times the measured."}, "notes": ["BoltzTraP2 interpolated the bands from 2031 irreducible k-points. The sums over the Fermi surface are at 300 K, without spin–orbit coupling. The plasma frequency is Drude's, unscreened. All electrons are taken to have one mean free path λ, which isn't calculated. Correlations that make electrons heavier are left out."], "values": {"plasma_frequency_eV": 5.12, "rms_fermi_velocity_1e5_m_per_s": 4.43, "resistivity_times_mean_free_path_1e-16_ohm_m2": 9.01, "lowest_plasma_frequency_eV": 4.75, "highest_plasma_frequency_eV": 5.34, "resistivity_times_mean_free_path_along_best_axis_1e-16_ohm_m2": 7.89, "resistivity_times_mean_free_path_along_worst_axis_1e-16_ohm_m2": 10.9}, "structure": {"cell": {"a": 5.461, "b": 9.5, "c": 4.357}, "sites": [["Mo", "4c", 0, 0.1686, 0.25], ["Rh", "8g", 0.2494, 0.9181, 0.25], ["Ir", "4c", 0, 0.6668, 0.25]], "relaxed_in": "r²SCAN", "starting_structure": "a calculated one from the Open Quantum Materials Database"}, "ground_state": {"method": "r²SCAN", "program": "dft", "energy_above_hull_meV_per_atom": 3, "magnetic_order": "none"}, "notes_on_the_results": {"notes": ["The plasma frequency is 5.34 eV along a, 5.26 along c and 4.75 along b, with a root mean square of 5.12. On their own k-mesh, these sums have 0.72 states per eV and atom at the Fermi level.", "The resistivity times λ is 7.89 × 10⁻¹⁶ Ω m² along c, 8.77 along a and 10.9 along b, with a harmonic mean of 9.01."]}, "run_times": {"this_property": ["r²SCAN single point with band energies (8 atoms, 441 k-points, bands at 125 k-points): 30 s on 4 vCPUs (Intel Xeon).", "r²SCAN single point with band energies, 7 runs (8 atoms, 441 k-points): from 13 s (bands at 301 k-points) to 27 s (bands at 1,015 k-points) on 16 vCPUs (Intel Xeon), summing to 2.3 min.", "BoltzTraP2, band interpolation and Boltzmann transport, 4 runs (8 atoms, 9 bands): from 6 s (125 irreducible k-points) to 29 s (2,031 irreducible k-points) on 4 vCPUs (AMD EPYC), summing to 51 s.", "Together these used 42 vCPU-minutes."]}}